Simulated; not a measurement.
{"series": "Ions by the loss of OH from SiFₙ(OH), in the gas", "what_changes": "the number of F ligands, n", "about": "These values are gathered from the members' own records, and the series may have further members that aren't given here. A pair of members is compared in the methods that have both. The methods disagree on it if two put it in opposite orders, each by more than any stated margin, and it's otherwise too close to tell if one is within that margin. Signs are counted likewise. A percentage is null where the mean size is within the margin. Agreement between methods doesn't show that they're right.", "quantities": [{"quantity": "the threshold at 0 K of dissociative attachment, with the electron on what is lost, in eV", "methods_and_checks": ["A threshold is the least energy that an electron has to bring for the parts at rest, with no barrier or resonance calculated, and a negative one means that the step gives out energy. Single points in PySCF, in a triple-zeta basis with diffuse functions (quadruple zeta for CCSD(T)), on ωB97X-D3(BJ) structures, with a shared spin–orbit shift and, unless the value is vertical, zero-point energy. A member may never have been made. Each ion has the lowest form that any start reached. Other isomers weren't searched for, and may lie lower. Thresholds of attachment aren't checked against measurements."], "members": [{"member": "e⁻ + Si(OH) → Si + OH⁻", "ωB97M-V": 3.39, "PBE0-D3(BJ)": 3.37, "r²SCAN-D4": 3.36, "B2GP-PLYP-D3(BJ)": 3.28, "CCSD(T)": 3.24}, {"member": "e⁻ + SiF(OH) → SiF + OH⁻", "ωB97M-V": 3.85, "PBE0-D3(BJ)": 3.74, "r²SCAN-D4": 3.75, "B2GP-PLYP-D3(BJ)": 3.72, "CCSD(T)": 3.73}, {"member": "e⁻ + SiF2(OH) → SiF2 + OH⁻", "ωB97M-V": 1.49, "PBE0-D3(BJ)": 1.87, "r²SCAN-D4": 2.02, "B2GP-PLYP-D3(BJ)": 1.69, "CCSD(T)": 1.62}, {"member": "e⁻ + SiF3(OH) → SiF3 + OH⁻", "ωB97M-V": 4.26, "PBE0-D3(BJ)": 4.12, "r²SCAN-D4": 4.09, "B2GP-PLYP-D3(BJ)": 4.15, "CCSD(T)": 4.22}], "agreement": {"margin": 0.05, "all methods": {"on_each_member's_sign": {"agree": 4, "disagree": 0}, "on_each_pair's_order": {"agree": 6, "disagree": 0}}, "PBE0-D3(BJ) against ωB97M-V": {"on_each_member's_sign": {"agree": 4, "disagree": 0}, "on_each_pair's_order": {"agree": 6, "disagree": 0}, "mean_difference": 0.0275, "mean_absolute_difference_as_percent_of_the_mean_size": 5.0, "mean_absolute_difference_in_changes_between_members_as_percent_of_their_mean_size": 18.8}, "r²SCAN-D4 against ωB97M-V": {"on_each_member's_sign": {"agree": 4, "disagree": 0}, "on_each_pair's_order": {"agree": 6, "disagree": 0}, "mean_difference": 0.0575, "mean_absolute_difference_as_percent_of_the_mean_size": 6.4, "mean_absolute_difference_in_changes_between_members_as_percent_of_their_mean_size": 24.7}, "B2GP-PLYP-D3(BJ) against ωB97M-V": {"on_each_member's_sign": {"agree": 4, "disagree": 0}, "on_each_pair's_order": {"agree": 6, "disagree": 0}, "mean_difference": -0.0375, "mean_absolute_difference_as_percent_of_the_mean_size": 4.2, "mean_absolute_difference_in_changes_between_members_as_percent_of_their_mean_size": 11.3}, "CCSD(T) against ωB97M-V": {"on_each_member's_sign": {"agree": 4, "disagree": 0}, "on_each_pair's_order": {"agree": 6, "disagree": 0}, "mean_difference": -0.045, "mean_absolute_difference_as_percent_of_the_mean_size": 3.4, "mean_absolute_difference_in_changes_between_members_as_percent_of_their_mean_size": 10.5}}}, {"quantity": "the threshold at 0 K of dissociative ionisation, in eV", "methods_and_checks": ["A threshold is the least energy that an electron has to bring for the parts at rest, with no barrier or resonance calculated, and a negative one means that the step gives out energy. Single points in PySCF, in a triple-zeta basis with diffuse functions (quadruple zeta for CCSD(T)), on ωB97X-D3(BJ) structures, with a shared spin–orbit shift and, unless the value is vertical, zero-point energy. A member may never have been made. Each ion has the lowest form that any start reached. Other isomers weren't searched for, and may lie lower. The check that follows covers only the members that are marked as within it. On 16 measured thresholds of dissociative ionisation (of halomethanes, three hydrides and three carbonyls), ωB97M-V is off by a mean of 0.25 eV (2.1%), which passes the limit of 3% that was set beforehand, as do its trends."], "members": [{"member": "e⁻ + Si(OH) → Si⁺ + OH + 2 e⁻", "ωB97M-V": 12.99, "PBE0-D3(BJ)": 13.15, "r²SCAN-D4": 13.27, "B2GP-PLYP-D3(BJ)": 13.02, "CCSD(T)": 13.14}, {"member": "e⁻ + SiF(OH) → SiF⁺ + OH + 2 e⁻", "ωB97M-V": 12.72, "PBE0-D3(BJ)": 12.84, "r²SCAN-D4": 12.92, "B2GP-PLYP-D3(BJ)": 12.79, "CCSD(T)": 12.87}, {"member": "e⁻ + SiF2(OH) → SiF2⁺ + OH + 2 e⁻", "ωB97M-V": 13.98, "PBE0-D3(BJ)": 14.06, "r²SCAN-D4": 14.08, "B2GP-PLYP-D3(BJ)": 14.07, "CCSD(T)": 14.17}, {"member": "e⁻ + SiF3(OH) → SiF3⁺ + OH + 2 e⁻", "ωB97M-V": 14.97, "PBE0-D3(BJ)": 14.94, "r²SCAN-D4": 14.94, "B2GP-PLYP-D3(BJ)": 14.99, "CCSD(T)": 15.08}], "agreement": {"margin": 0.05, "all methods": {"on_each_member's_sign": {"agree": 4, "disagree": 0}, "on_each_pair's_order": {"agree": 6, "disagree": 0}}, "PBE0-D3(BJ) against ωB97M-V": {"on_each_member's_sign": {"agree": 4, "disagree": 0}, "on_each_pair's_order": {"agree": 6, "disagree": 0}, "mean_difference": 0.0825, "mean_absolute_difference_as_percent_of_the_mean_size": 0.7, "mean_absolute_difference_in_changes_between_members_as_percent_of_their_mean_size": 7.9}, "r²SCAN-D4 against ωB97M-V": {"on_each_member's_sign": {"agree": 4, "disagree": 0}, "on_each_pair's_order": {"agree": 6, "disagree": 0}, "mean_difference": 0.137, "mean_absolute_difference_as_percent_of_the_mean_size": 1.1, "mean_absolute_difference_in_changes_between_members_as_percent_of_their_mean_size": 13.3}, "B2GP-PLYP-D3(BJ) against ωB97M-V": {"on_each_member's_sign": {"agree": 4, "disagree": 0}, "on_each_pair's_order": {"agree": 6, "disagree": 0}, "mean_difference": 0.0525, "mean_absolute_difference_as_percent_of_the_mean_size": 0.4, "mean_absolute_difference_in_changes_between_members_as_percent_of_their_mean_size": 3.2}, "CCSD(T) against ωB97M-V": {"on_each_member's_sign": {"agree": 4, "disagree": 0}, "on_each_pair's_order": {"agree": 6, "disagree": 0}, "mean_difference": 0.15, "mean_absolute_difference_as_percent_of_the_mean_size": 1.1, "mean_absolute_difference_in_changes_between_members_as_percent_of_their_mean_size": 3.1}}}, {"quantity": "the threshold at 0 K of dissociative attachment, with the electron on what remains, in eV", "methods_and_checks": ["A threshold is the least energy that an electron has to bring for the parts at rest, with no barrier or resonance calculated, and a negative one means that the step gives out energy. Single points in PySCF, in a triple-zeta basis with diffuse functions (quadruple zeta for CCSD(T)), on ωB97X-D3(BJ) structures, with a shared spin–orbit shift and, unless the value is vertical, zero-point energy. A member may never have been made. Each ion has the lowest form that any start reached. Other isomers weren't searched for, and may lie lower. Thresholds of attachment aren't checked against measurements."], "members": [{"member": "e⁻ + Si(OH) → Si⁻ + OH", "ωB97M-V": 3.82, "PBE0-D3(BJ)": 3.51, "r²SCAN-D4": 3.45, "B2GP-PLYP-D3(BJ)": 3.77, "CCSD(T)": 3.62}, {"member": "e⁻ + SiF(OH) → SiF⁻ + OH", "ωB97M-V": 4.82, "PBE0-D3(BJ)": 4.37, "r²SCAN-D4": 4.33, "B2GP-PLYP-D3(BJ)": 4.68, "CCSD(T)": 4.68}, {"member": "e⁻ + SiF2(OH) → SiF2⁻ + OH", "ωB97M-V": 2.99, "PBE0-D3(BJ)": 3.0, "r²SCAN-D4": 3.14, "B2GP-PLYP-D3(BJ)": 3.16, "CCSD(T)": 3.15}, {"member": "e⁻ + SiF3(OH) → SiF3⁻ + OH", "ωB97M-V": 3.42, "PBE0-D3(BJ)": 3.41, "r²SCAN-D4": 3.54, "B2GP-PLYP-D3(BJ)": 3.58, "CCSD(T)": 3.62}], "agreement": {"margin": 0.05, "all methods": {"on_each_member's_sign": {"agree": 4, "disagree": 0}, "on_each_pair's_order": {"agree": 5, "disagree": 1}}, "PBE0-D3(BJ) against ωB97M-V": {"on_each_member's_sign": {"agree": 4, "disagree": 0}, "on_each_pair's_order": {"agree": 6, "disagree": 0}, "mean_difference": -0.19, "mean_absolute_difference_as_percent_of_the_mean_size": 5.2, "mean_absolute_difference_in_changes_between_members_as_percent_of_their_mean_size": 28.5}, "r²SCAN-D4 against ωB97M-V": {"on_each_member's_sign": {"agree": 4, "disagree": 0}, "on_each_pair's_order": {"agree": 5, "disagree": 1}, "mean_difference": -0.147, "mean_absolute_difference_as_percent_of_the_mean_size": 7.5, "mean_absolute_difference_in_changes_between_members_as_percent_of_their_mean_size": 40.9}, "B2GP-PLYP-D3(BJ) against ωB97M-V": {"on_each_member's_sign": {"agree": 4, "disagree": 0}, "on_each_pair's_order": {"agree": 6, "disagree": 0}, "mean_difference": 0.035, "mean_absolute_difference_as_percent_of_the_mean_size": 3.5, "mean_absolute_difference_in_changes_between_members_as_percent_of_their_mean_size": 19.4}, "CCSD(T) against ωB97M-V": {"on_each_member's_sign": {"agree": 4, "disagree": 0}, "on_each_pair's_order": {"agree": 5, "disagree": 0, "too_close_to_tell": 1}, "mean_difference": 0.005, "mean_absolute_difference_as_percent_of_the_mean_size": 4.7, "mean_absolute_difference_in_changes_between_members_as_percent_of_their_mean_size": 25.5}}}]}